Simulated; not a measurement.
{"formula": "Ba3Si2B6O16", "space_group": "P-1", "property": "point defect", "of": {"defect": "B vacancy", "site": ["B", "2i", 0.4787, 0.0916, 0.253]}, "method": {"name": "HSE06 supercell at one k-point, with the atoms held where r²SCAN left them after a search in PBEsol, and corrected for its size", "program": "VASP 6.6.1, with our DFT code for the band gap and the permittivities, and pydefect 0.10.1 for the correction"}, "notes": ["The remaining notes are on the crystal's structure and ground state.", "The gap in r²SCAN is typically 20 to 30% too narrow, by our tests."], "caution": "Some of these results are doubtful; see the notes after them.", "structure": {"cell": {"a": 5.032, "b": 7.572, "c": 8.547, "alpha": 77.17, "beta": 77.73, "gamma": 87.36}, "sites": [["Ba", "1a", 0, 0, 0], ["Ba", "2i", 0.1211, 0.5798, 0.7341], ["Si", "2i", 0.2589, 0.1738, 0.5595], ["B", "2i", 0.3167, 0.7597, 0.296], ["B", "2i", 0.469, 0.3047, 0.9755], ["B", "2i", 0.4787, 0.0916, 0.253], ["O", "2i", 0.0287, 0.7267, 0.3888], ["O", "2i", 0.2003, 0.3242, 0.9943], ["O", "2i", 0.2786, 0.972, 0.6724], ["O", "2i", 0.2847, 0.1783, 0.3665], ["O", "2i", 0.3551, 0.6391, 0.1784], ["O", "2i", 0.3655, 0.9451, 0.2048], ["O", "2i", 0.4041, 0.7715, 0.8954], ["O", "2i", 0.4987, 0.7057, 0.4147]], "relaxed_in": "r²SCAN", "starting_structure": "a measured one from the Crystallography Open Database"}, "values": {"stable_charges": null, "transition_levels": null}, "ground_state": {"method": "r²SCAN", "program": "our DFT code", "energy_above_hull_meV_per_atom": 0, "magnetic_order": "none"}, "notes_on_the_results": {"notes": ["Charges from +3 to −3 were calculated, in a supercell of 108 atoms whose images lie 10.6 Å apart. There, at one mean-value k-point, away from Γ, VASP relaxed 54 defect structures with PBEsol, and then, with r²SCAN, the best at each charge that the defect held. A relaxation stops, often at its first step in the second functional, once it is predicted to gain under 4 meV more in the first or 8 meV in the second, and that gain is counted. One that runs out of steps may have up to 50 meV left. The size correction (after Kumagai and Oba) uses a static permittivity of 7.6 to 8.7 by axis. Of three sites it is on the one that is lowest at a charge of −3, by 0.20 and 2.00 eV in PBEsol. Its other charges were started only there, and on another site its levels may differ.", "VASP then ran HSE06 on seven of the defect's structures and on the perfect cell, with the atoms held. Those are the states that were stable in r²SCAN or might become so, and the hybrid hasn't tested any other charge. The valence-band top is the perfect cell's highest level, moved by r²SCAN's step from its k-point to the true top, and the gap of 7.4 eV is HSE06's by our DFT code.", "Its levels in HSE06 aren't settled, since not every run finished soundly.", "Counting from the valence-band top, the study from r²SCAN's energies, in the same gap, has (+1/0) at 1.65 eV; (0/−1) at 2.03 eV; (−1/−2) at 2.48 eV; (−2/−3) at 2.88 eV.", "These further numbers aren't settled. By HSE06's own states, at +3, +1, 0, −1, −2 and −3, (+1/0) lies 1.78 eV above the valence-band top, (0/−1) lies 2.28 eV above the valence-band top, (−1/−2) lies 2.35 eV above the valence-band top and (−2/−3) lies 2.63 eV above the valence-band top."], "on_the_method": {"known_error": "This sort of defect wasn't checked systematically, but donors' levels deeper than 0.1 eV were 0.3 eV from measured ones on average, and anion vacancies' 0.5 eV."}}, "run_times": {"this_property": ["Our DFT code, r²SCAN single point (27 atoms, 36 k-points): 5 s on 16 vCPUs (AMD EPYC).", "Our DFT code, HSE06 single point with band energies (27 atoms, 24 k-points, bands at 3 k-points): 3.8 min on 16 vCPUs (Intel Xeon).", "Our DFT code, r²SCAN single point with band energies (27 atoms, 72 k-points, bands at 4 k-points): 12 s on 16 vCPUs (Intel Xeon).", "Our DFT code, r²SCAN DFPT Γ-point phonons, permittivity and Born charges with their ground state (27 atoms, 36 k-points, further k-points of its own for the field's response): 5 s on one H100 GPU.", "pydefect, finite-size charge corrections, 62 runs: 2 to 4 s each on 4 vCPUs, summing to 2.5 min.", "Its runs, timed or not, include those on the perfect crystal, and the semilocal search for the defect's structures."]}}